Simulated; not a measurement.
{"formula": "Sr3Pt8Bi", "space_group": "R3m", "property": "electric field gradients and quadrupole couplings", "method": {"name": "r²SCAN", "program": "dft", "known_error": "These runs use's own PAW data, which differ from the ground state's."}, "notes": ["Spin–orbit coupling is left out, which can move the gradients at and beside Pt and Bi. In our tests it moved some heavy elements' by next to nothing, and Bi's in Bi₂Se₃ by over half."], "structure": {"cell": {"a": 5.538, "c": 26.852}, "sites": [["Sr", "3a", 0, 0, 0], ["Sr", "3a", 0, 0, 0.1275], ["Sr", "3a", 0, 0, 0.5089], ["Pt", "3a", 0, 0, 0.3128], ["Pt", "3a", 0, 0, 0.8144], ["Pt", "9b", 0.1652, 0.8348, 0.3983], ["Pt", "9b", 0.1661, 0.8339, 0.8974], ["Bi", "3a", 0, 0, 0.6404]], "relaxed_in": "r²SCAN", "starting_structure": "a calculated one from the Alexandria database"}, "values": {"sites": {"Sr1": {"Vzz_1e21_V_per_m2": 2.17, "asymmetry": 0.0, "isotope": "87Sr", "quadrupole_coupling_size_MHz": 16.0, "highest_NQR_line_MHz": 2.67}, "Sr2": {"Vzz_1e21_V_per_m2": -0.2, "asymmetry": 0.0, "isotope": "87Sr", "quadrupole_coupling_size_MHz": 1.45, "highest_NQR_line_MHz": 0.242}, "Sr3": {"Vzz_1e21_V_per_m2": 0.74, "asymmetry": 0.0, "isotope": "87Sr", "quadrupole_coupling_size_MHz": 5.43, "highest_NQR_line_MHz": 0.905}, "Pt1": {"Vzz_1e21_V_per_m2": -21.9, "asymmetry": 0.0}, "Pt2": {"Vzz_1e21_V_per_m2": -24.4, "asymmetry": 0.0}, "Pt3": {"Vzz_1e21_V_per_m2": -24.5, "asymmetry": 0.37}, "Pt4": {"Vzz_1e21_V_per_m2": -26.8, "asymmetry": 0.01}, "Bi": {"Vzz_1e21_V_per_m2": 8.46, "asymmetry": 0.0, "Vzz_axis": "along c", "isotope": "209Bi", "quadrupole_coupling_size_MHz": 86.3, "highest_NQR_line_MHz": 14.4}}}, "ground_state": {"method": "r²SCAN", "program": "dft", "energy_above_hull_meV_per_atom": 40, "magnetic_order": "none"}, "notes_on_the_results": {"notes": ["The gradients are for atoms at rest. Vzz is the tensor's principal value of largest size. A coupling is the size of eQVzz/h, for the isotope's tabulated quadrupole moment Q (Stone, IAEA, INDC(NDS)-0833, 2021, and for Bi arXiv:2503.19488). A site's number counts its element's sites in the structure's order.", "By Löwdin's projections in the DFT code, Bi's p orbital along the axis of Vzz holds 0.95 electrons, and the two across it 1.01 each on average. These counts move charge from anions to cations, so they compare only between sites with like neighbours, and to about 0.03 electron. In our tests an imbalance of under 0.2 electron followed the gradient poorly.", "The gradient at Pt1, Pt2, Pt3 and Pt4 is what is left of large parts that cancel.", "At Sr1, Sr2, Sr3, Pt1, Pt2, Pt3 and Pt4, a coarser mesh of k-points may change the gradient by up to a quarter, or by 0.04 × 10²¹ V/m² where it is small.", "We haven't compared a gradient at Pt1, Pt2, Pt3 and Pt4 with measurement, so the known error doesn't cover it."]}, "run_times": {"this_property": ["r²SCAN single point with electric field gradients (12 atoms, 864 k-points): 1.8 min on 4 vCPUs (Intel Xeon).", "r²SCAN single point with electric field gradients on a coarser k-mesh as a check (12 atoms, 392 k-points): 1.9 min on 4 vCPUs (Intel Xeon).", "r²SCAN single point (12 atoms, 392 k-points): 66 s on 4 vCPUs (AMD EPYC).", "Together these used 19 vCPU-minutes."]}}